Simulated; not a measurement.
{"formula": "Eu", "space_group": "Im-3m", "property": "sound speeds, the Debye temperature, and rough estimates of the thermal conductivity", "method": {"name": "Christoffel's equation for sound, starting from the crystal as relaxed in vdW-DF-cx", "program": "VASP 6.6.1", "run_in": "vdW-DF-cx", "by_quantity": ["Debye temperature, longitudinal speed of sound, transverse speed of sound: vdW-DF-cx, from the elastic constants"], "in_general": "The elastic constants, from strained cells in the ground state's own method, give the speeds and the Debye temperature. Cahill's model gives the conductivity of a glass, and Slack's formula a rough one for the crystal, with no scattering calculated and the anharmonicity guessed from Poisson's ratio. In our test on 51 measured crystals, with r²SCAN's elastic constants, Slack's was typically off by a factor of 2.6, either way. The ground state's own program gives the stresses. Our own scripts fit the elastic constants to them, and apply the published formulas."}, "caution": "Some of these results are doubtful; see the notes after them.", "structure": {"cell": {"a": 4.232}, "sites": [["Eu", "2a", 0, 0, 0]], "relaxed_in": "vdW-DF-cx", "starting_structure": "a measured one from the Crystallography Open Database"}, "values": {"longitudinal_sound_speed_of_a_polycrystal_in_km/s": 2.09, "shear_sound_speed_of_a_polycrystal_in_km/s": 1.19, "Debye_mean_of_the_sound_speeds_in_km/s": 1.22, "highest_sound_speed_in_any_direction_in_km/s": 2.54, "lowest_sound_speed_in_any_direction_in_km/s": 0.65, "acoustic_impedance_of_a_polycrystal_in_MRayl": 13.9, "Debye_temperature_from_the_elastic_constants_in_K": 108, "least_lattice_thermal_conductivity_at_300_K_by_Cahill's_model_in_W/(m_K)": 0.22, "lattice_thermal_conductivity_at_300_K_by_Slack's_formula_in_W/(m_K)": null}, "notes_on_the_results": {"notes": ["Sound, from the elastic constants by VASP's vdW-DF-cx: in a polycrystal 2.09 km/s lengthwise and 1.19 in shear, from a bulk modulus of 16.6 GPa, a shear modulus of 9.4 GPa and a density of 6.66 g/cm³. Its acoustic impedance is 13.9 MRayl.", "The three waves' speeds in km/s are 1.75, 1.73 and 1.73 along a. Over all directions they range from 0.65 to 2.54.", "Debye temperature: 108 K, from a mean speed of 1.22 km/s, which is over the single crystal's directions and weights the slowest waves most.", "Cahill's model gives 0.22 W/(m K) at 300 K for the conductivity that its lattice would have as a glass, which is roughly the least that it could have.", "In vdW-DF-cx it is a metal, whose electrons carry and scatter heat, so Slack's estimate is left out.", "A strain moves atoms by up to 0.06 Å, so a constant may depend on the strain's size."]}, "run_times": {"this_calculation": ["The learned potential PET-OMat, finite-difference Hessian to precondition DFT's relaxation, 7 runs (4 atoms): 10 to 11 s each on 4 vCPUs (AMD EPYC), summing to 71 s.", "VASP, vdW-DF-cx relaxation in a fixed cell for the elastic constants, 7 runs (4 atoms, 2,400 k-points, spin-polarised): from 20 min (2 steps) to 1.9 h (4 steps) on 16 vCPUs, summing to 8.1 h.", "VASP, vdW-DF-cx single point for the elastic constants (4 atoms, 2,400 k-points, spin-polarised): 17 min on 16 vCPUs (AMD EPYC).", "Together these used 135 vCPU-hours."]}}